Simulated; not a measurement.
{"formula": "YNiGe", "space_group": "Pnma", "property": "surface energy and work function", "of": {"face": "(1 0 1)", "termination": "Y2NiGe, with NiGe at 0.88 Å beneath it as cut"}, "method": {"name": "r²SCAN on a slab", "program": "dft", "known_error": "In our r²SCAN tests, work functions were 0.2 eV too low on average and up to 0.7 (37 faces of 16 crystals), and five elements' mean surface energies within 21% of measurement; compounds' are untested."}, "notes": ["The slab has no spin, so any moment that Ni would take up at the face is left out.", "The surface stress is rough: in our test on one face of a metal, it went from 0.8 to 1.9 N/m with the mesh and the thickness.", "The cut breaks 14.2 Y–Ge (3.04 to 3.06 Å), 14.2 Y–Ni (2.96 to 3.18 Å), 14.2 Y–Y (3.52 to 3.67 Å) and 4.7 Ni–Ge (2.52 Å) bonds per nm², for the two new faces together.", "The slab is bare and stoichiometric. A learned potential (PET-OMat) chose its cut and starting positions, from which r²SCAN relaxed it. A reconstruction may have been missed, and no other thickness was tried."], "structure": {"cell": {"a": 6.933, "b": 4.208, "c": 7.252}, "sites": [["Y", "4c", 0.0076, 0.25, 0.2074], ["Ni", "4c", 0.3089, 0.25, 0.9191], ["Ge", "4c", 0.1978, 0.25, 0.5888]], "relaxed_in": "r²SCAN", "starting_structure": "a calculated one from the Materials Project", "slab": {"atoms": 36, "thickness_A": 15.0, "surface_cell": {"a": 4.21, "b": 10.03, "gamma": 90.0}}}, "values": {"surface_energy_J_per_m2": 1.17, "work_function_eV": 2.97, "tensile_surface_stress_averaged_over_directions_N_per_m": 1.2, "outer_atoms_move_out_from_slab_middle_A": {"Ni": -0.52, "Y": -0.03, "Ge": -0.12}}, "ground_state": {"method": "r²SCAN", "program": "dft", "energy_above_hull_meV_per_atom": 0, "magnetic_order": "none"}, "run_times": {"this_property": ["The learned potential PET-OMat, first guess at the structure, which DFT may not use (12 atoms): 9 s on 4 vCPUs (Intel Xeon).", "The learned potential PET-OMat, screening and relaxations of candidate slabs, 3 runs (at most 112 atoms): from 41 s (1 face) to 3.7 min (14 faces) on 16 vCPUs (AMD EPYC), summing to 5.3 min.", "r²SCAN relaxation in a fixed cell (36 atoms, 36 k-points, cell with vacuum, 5 steps): 4 s on one H100 GPU.", "r²SCAN single point (36 atoms, 78 k-points, cell with vacuum): 4 s on one H100 GPU.", "r²SCAN single point (12 atoms, 1,014 k-points): 52 s on 4 vCPUs (AMD EPYC).", "r²SCAN relaxation in a fixed cell, 4 runs (cell with vacuum): from 32 s (24 atoms, 45 k-points, 5 steps) to 2.0 min (48 atoms, 27 k-points, 7 steps) on 16 vCPUs (AMD EPYC), summing to 4.5 min.", "r²SCAN single point, 7 runs: from 19 s (12 atoms, 936 k-points) to 1.9 min (48 atoms, 52 k-points, cell with vacuum) on 16 vCPUs (AMD EPYC), summing to 5.5 min.", "Together these used 4.1 vCPU-hours and 9 s of an H100.", "These runs were for 5 cuts of its faces together."]}}